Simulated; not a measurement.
{"formula": "YN", "space_group": "Fm-3m", "property": "relaxed structure and ground state", "method": {"name": "PBE", "program": "VASP 6.6.1", "in_general": "The crystal is relaxed with density functional theory in VASP, a plane-wave PAW code, using PBE, a GGA functional, with spin. DFT starts from a learned potential's guess (PET-MAD or PET-OMat) where that lies near the starting structure, and from the starting structure too where the guess goes far. A few collinear magnetic orders are tried wherever a moment survives, and the relaxation keeps the starting symmetry unless such an order lowers it. All this is at 0 K, for perfectly ordered crystals, without zero-point energy, spin–orbit coupling, a Hubbard U or long-range dispersion forces. VASP gives the energies, forces and stresses, and our own optimiser moves the atoms and the cell, with the stress corrected for the finite cutoff."}, "structure": {"cell": {"a": 4.907}, "sites": [["Y", "4a", 0, 0, 0], ["N", "4b", 0.5, 0.5, 0.5]], "relaxed_in": "PBE", "starting_structure": "a measured one from the Crystallography Open Database", "before_relaxation": {"space_group": "Fm-3m", "cell": {"a": 4.894}, "sites": [["Y", "4a", 0, 0, 0], ["N", "4b", 0.5, 0.5, 0.5]]}}, "values": {"volume_Å3_per_atom": 14.77, "density_g_per_cm3": 5.78, "formation_energy_eV_per_atom": -1.706, "band_gap_eV": 0.21, "least_direct_gap_eV": 0.6, "magnetic_order": "none"}, "measured": ["Measured at an unlisted temperature: a = 4.894 Å (High Temperatures-High Pressures 22, 453, 1990; COD 1538753). The relaxed volume is 0.8% larger."], "notes_on_the_results": {"notes": ["Relaxed YN: space group Fm-3m, 2 atoms in the primitive cell, 14.77 Å³ per atom, 5.78 g/cm³", "Neighbours: Y has 6 N at 2.45 Å and 12 Y at 3.47 Å [YN₆ octahedron]. N has 6 Y at 2.45 Å.", "Formation energy: −1.706 eV per atom, from hcp Y (space group P6_3/mmc) and N₂ molecules.", "Magnetism: no moments survive from a start with parallel spins.", "Band gap (PBE): 0.21 eV, indirect, from Γ to X. The least direct gap is 0.60 eV, at X."]}, "run_times": {"this_calculation": ["VASP, PBE single point, 3 runs (2 atoms): from 9 s (9×9×9 k-mesh) to 15 s (6×6×6 k-mesh, spin-polarised, light settings) on 16 vCPUs (AMD EPYC), summing to 35 s.", "The learned potential PET-OMat, finite-difference Hessian to precondition DFT's relaxation (2 atoms): 8 s on 4 vCPUs (AMD EPYC).", "VASP, PBE relaxation (2 atoms, 7×7×7 k-mesh, 1 step): 7 s on 16 vCPUs (AMD EPYC).", "VASP, PBE single point with band energies (2 atoms, 9×9×9 k-mesh, bands at 146 k-points): 11 s on 16 vCPUs (AMD EPYC).", "Together these used 15 vCPU-minutes."]}}